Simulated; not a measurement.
{"film": "amorphous In–Ga–Zn oxide (In:Ga:Zn = 2:1:3)", "defect": "an oxygen vacancy", "method": "Plane-wave PAW DFT in VASP 6.6.1, with the potentials In_d, Ga_d_GW, Zn, O and H, at 450 eV, in a periodic amorphous cell of about 72 metal atoms, made self-consistent at the one k-point (¼, ¼, ¼). Each run begins with a rough one in PBEsol, which in a charged cell gives a BRMIX warning, as it starts from neutral atoms. Every run is a single point at a structure that r²SCAN relaxed in our DFT code, in a cell that a learned potential had quenched. A defect's structure is a minimum from a search about one site. It needn't be the lowest there, nor its charge the stable one. The cell has one defect for about 100 O, and a uniform background cancels any charge. Its O are matched to the perfect film's by the least movement, which also names any vacant site, and a distance from the defect is from the nearest of that site and its H. The O K edge is the absorption of X-rays by one O's 1s electron, in the dipole approximation, as the mean of three polarisations. The cell is made self-consistent, without spin, with a whole 1s electron or half of one taken from that O and from the cell, in the meta-GGA r²SCAN or LAK. With that density held, the empty levels are found at four special k-points. A line's energy is its level, plus the cost in total energy of the whole hole in the same functional, plus one constant for each method, which puts crystalline ZnO's highest peak at 537.6 eV, the median of seven published spectra, which span 1.1 eV. Lines are Gaussians, 1 eV wide at half height, and there are no vibrations or excitations of a second electron. Everything is for 528 to 548 eV. The edge is where the cross-section first reaches 0.25 Mb, the mean energy is weighted by it, and a peak is a maximum that stands out by 3% of the highest. An initial-state shift is the depth of r²SCAN's 1s level with no hole, less the mean in the perfect cell. For that, the levels of the half of the atoms that lie furthest from the defect are aligned with the perfect cell's. The O is the hydroxyl's, or at a vacancy the one within 4 Å whose level the vacancy changes most, up or down. It's compared with the O at the same site of the perfect film. A film's spectrum would be the mean over all its O. In, Ga and Zn count as bonded to O within 2.65, 2.35 and 2.5 Å, and to H within 2.45, 2.2 and 2.25, and H to O within 1.3.", "film's_making": "The film is modelled by 7 cubic, periodic and stoichiometric cells of 162 atoms, with no surface and no hydrogen of their own. A learned potential cooled each from a melt, at 10 K/ps from 1,900 to 700 K, at no pressure. 3 more of this film's cells were dropped for beginning to crystallise. r²SCAN relaxed the cells to zero pressure, though a cube keeps a shear stress of about 1 GPa, and aged them: it put a vacancy (neutral, and +2) or a proton at each O, or a hydride beside each metal atom, relaxed, undid that and relaxed again, and kept any form that was over 0.04 eV lower with no O–O or metal–metal bond. A wider search can still find lower ones. A sputtered or ALD film isn't made so, and its structure may differ.", "known_errors": "At three sites in r²SCAN with a whole hole, a 3×3×3 mesh in place of the four k-points changed the cross-section by 1% on average, and moved the edge and peaks by at most 0.1 eV, though a faint peak can come or go. No larger cell was tried, and no second code has repeated a spectrum.", "lab_check": "Six measured peaks of crystalline β-Ga₂O₃, In₂O₃ and Mg(OH)₂ were compared with our nearest ones. On the scale that we had fixed beforehand, from the highest peaks of ZnO and MgO, r²SCAN's with a whole hole were 1.0 eV off on average, or 30% of the peaks' spacing, which misses our bar of 15%. That matched different peaks of MgO, so after seeing the spectra we set the scale here on ZnO alone. On it the miss is 0.5 eV (15%) with a whole hole in either functional, which is no fresh test. Half a hole does as well on the oxides, but gives no separate first peak in the hydroxide. The heights weren't checked, and we found no measured spectrum of a film like these or of a defect.", "series": "O K edges: oxygen vacancies in amorphous In–Ga–Zn oxide (In:Ga:Zn = 2:1:3)", "cell": {"name": "cell 5, site 106", "atoms_with_no_defect": "In24 Ga12 Zn36 O90", "side_Å": 12.71, "film's_density_g/cm³": 6.06}, "charge": "0", "metals_about_the_vacant_site_in_the_perfect_film": "In2GaZn", "atoms_within_4_Å_of_the_defect_or_described_below,_by_their_numbers_in_this_cell,_xyz_in_Å": "the vacant site: 0.00 0.00 0.00; In 18: 0.56 -2.27 0.18; In 22: 0.89 2.17 0.64; Zn 44: -2.23 -0.29 1.13; O 146: -1.39 -1.99 0.76; O 97: 1.64 0.75 2.04; O 144: 0.04 2.47 -1.28; O 85: 2.40 -1.41 -0.35; O 115: -1.65 -0.23 -2.34; O 112: -2.77 1.11 -0.01; Ga 26: -0.69 1.30 -2.64; O 133: -1.06 0.19 2.84; Zn 42: 1.94 -1.09 -2.27; Ga 32: 0.65 -0.38 3.09; O 106: 1.31 -1.91 2.20; O 156: 1.12 0.55 -2.96; Zn 48: 2.83 -0.79 1.40; O 122: 2.60 1.85 -0.75; O 131: 0.49 -2.49 -2.13; O 155: -0.81 3.04 1.52; Zn 47: -2.40 2.95 0.28; Zn 43: -3.48 0.34 -1.63", "about_this_form": ["In r²SCAN this form's highest filled level lies 0.3 to 0.7 eV under the conduction edge. "], "O": "atom 112", "is": "the most changed O within 4 Å", "neighbours_(and_how_many_O_each_metal_has)": "Zn at 1.88 Å (4 O), Zn at 1.91 Å (4 O), Zn at 1.93 Å (4 O)", "from_the_defect_Å": 2.98, "in_the_perfect_film": "Zn at 1.94 Å (5 O), Zn at 1.95 Å (4 O), Zn at 1.98 Å (4 O), Ga at 2.24 Å (5 O)", "moved_from_there_Å": 0.49, "initial-state_shift_in_r²SCAN_eV": -0.62, "of_which_the_change_from_the_perfect_film_eV": -0.49, "absorption_in_the_perfect_film": {"cross-section_in_Mb_at_every_0.5_eV_from_528_eV": {"r²SCAN, whole hole": "0.00 0.00 0.00 0.00 0.00 0.01 0.03 0.10 0.22 0.37 0.60 0.86 1.09 1.31 1.29 1.01 0.77 0.70 0.64 0.61 0.59 0.56 0.55 0.50 0.47 0.41 0.40 0.50 0.55 0.51 0.50 0.46 0.36 0.34 0.37 0.37 0.37 0.37 0.38 0.39 0.41", "r²SCAN, half a hole": "0.00 0.00 0.00 0.00 0.01 0.03 0.08 0.14 0.23 0.35 0.52 0.68 0.93 1.29 1.43 1.25 1.06 0.86 0.77 0.78 0.76 0.76 0.74 0.70 0.56 0.47 0.54 0.62 0.61 0.64 0.63 0.50 0.43 0.44 0.44 0.42 0.42 0.43 0.45 0.48 0.46", "LAK, whole hole": "0.00 0.00 0.00 0.00 0.00 0.01 0.05 0.15 0.27 0.44 0.70 0.94 1.12 1.26 1.14 0.89 0.73 0.67 0.60 0.57 0.54 0.52 0.51 0.48 0.47 0.40 0.39 0.48 0.51 0.48 0.48 0.44 0.37 0.34 0.37 0.37 0.37 0.37 0.37 0.39 0.41"}, "peaks_in_eV_(and_Mb)": {"r²SCAN, whole hole": "534.7 (1.35), 541.9 (0.55)", "r²SCAN, half a hole": "534.9 (1.44), 542.7 (0.65)", "LAK, whole hole": "534.5 (1.26), 541.9 (0.52)"}, "edge_eV": {"r²SCAN, whole hole": 532.1, "r²SCAN, half a hole": 532.11, "LAK, whole hole": 531.91}, "mean_energy_eV": {"r²SCAN, whole hole": 538.59, "r²SCAN, half a hole": 538.84, "LAK, whole hole": 538.51}}, "absorption_with_the_defect": {"cross-section_in_Mb_at_every_0.5_eV_from_528_eV": {"r²SCAN, whole hole": "0.00 0.00 0.00 0.00 0.01 0.04 0.11 0.21 0.35 0.49 0.60 0.72 0.97 1.24 1.17 0.99 0.93 0.75 0.58 0.54 0.48 0.44 0.44 0.42 0.35 0.33 0.35 0.41 0.45 0.48 0.49 0.44 0.36 0.33 0.35 0.39 0.40 0.41 0.43 0.47 0.48", "r²SCAN, half a hole": "0.00 0.00 0.00 0.01 0.04 0.09 0.16 0.25 0.34 0.40 0.44 0.56 0.82 1.14 1.32 1.36 1.21 0.96 0.84 0.74 0.65 0.63 0.58 0.48 0.41 0.41 0.47 0.50 0.54 0.58 0.56 0.47 0.41 0.40 0.43 0.42 0.43 0.45 0.50 0.53 0.49", "LAK, whole hole": "0.00 0.00 0.00 0.00 0.02 0.06 0.13 0.24 0.39 0.54 0.66 0.79 1.03 1.23 1.09 0.95 0.90 0.70 0.55 0.50 0.44 0.41 0.41 0.39 0.33 0.31 0.34 0.39 0.43 0.46 0.47 0.42 0.35 0.33 0.36 0.39 0.40 0.41 0.42 0.46 0.47"}, "peaks_in_eV_(and_Mb)": {"r²SCAN, whole hole": "534.6 (1.26), 542.9 (0.49)", "r²SCAN, half a hole": "535.4 (1.36), 542.6 (0.58)", "LAK, whole hole": "534.5 (1.23), 542.9 (0.47)"}, "edge_eV": {"r²SCAN, whole hole": 531.66, "r²SCAN, half a hole": 531.51, "LAK, whole hole": 531.52}, "mean_energy_eV": {"r²SCAN, whole hole": 538.54, "r²SCAN, half a hole": 538.72, "LAK, whole hole": 538.42}}, "change_from_the_perfect_film_eV": {"edge": {"r²SCAN, whole hole": -0.44, "r²SCAN, half a hole": -0.6, "LAK, whole hole": -0.39}, "mean energy": {"r²SCAN, whole hole": -0.05, "r²SCAN, half a hole": -0.13, "LAK, whole hole": -0.09}}, "run_times": ["r²SCAN ground state, with core levels and field gradients, in VASP, 2 runs (161 to 162 atoms): 473 to 600 s each on 16 vCPUs (AMD EPYC, Intel Xeon).", "r²SCAN single point with a core hole, and its absorption at that density, in VASP, 2 runs (161 to 162 atoms): 2,117 to 2,463 s each on 16 vCPUs (AMD EPYC).", "r²SCAN single point with half a core hole, and its absorption at that density, in VASP, 2 runs (161 to 162 atoms): 1,338 to 1,904 s each on 16 vCPUs (AMD EPYC).", "LAK single point with a core hole, and its absorption at that density, in VASP, 2 runs (161 to 162 atoms): 1,843 to 2,107 s each on 16 vCPUs (AMD EPYC, Intel Xeon).", "LAK ground state, with core levels and field gradients, in VASP, 2 runs (161 to 162 atoms): 853 to 900 s each on 16 vCPUs (AMD EPYC)."]}